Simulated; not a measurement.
{"material": "amorphous SiO₂/largely crystalline HfO₂ with an oxide layer of 75% Ga and 25% Ba", "family": "dipole layers between amorphous silica and largely crystalline hafnia", "design": {"dopant": "Ga", "codopant": "Ba", "share": 25}, "added_cations_1e14_per_cm2": {"Ba": 1.81, "Ga": 5.44}, "method": "Learned potentials made this structure. NEP89 quenched the two films, and PET-MAD relaxed them, and then, with every mass set to 25 u, melted the middle of the stack at 5000 K, held it at 3200 K for 4.5 ps, cooled it to 1400 K in 9 ps and then to 100 K, and relaxed it. r²SCAN at 500 eV (PAW, Γ point, dipole correction) then relaxed it for up to 12 steps, towards 0.12 eV/Å. Atoms tagged 0 stayed where the potentials put them, and those tagged 2 moved as one body. The undoped stacks' and crystalline oxides' values were calculated beforehand in the DFT code, with the same PAW files. A threshold shift is the vacuum step of a blank, which is the same stack with a layer of HfO₂, less this stack's.", "check_against_measurements": "This method missed its check: for six elements, differences between mean shifts were 0.32 V off, where 0.25 was allowed and predicting no change gives 0.44. That supports a large change's direction, and not its size. The other quantities are unchecked. No measured shift was compared for Ba. No measured shift was compared for Ga.", "limits": "There is no silicon channel, gate metal or fixed charge, and the layer was put at the interface by hand. The potentials have no explicit long-range electrostatics. PET-MAD's energies favour large dipoles more than r²SCAN's do, so it probably exaggerates differences between layers. The slab's free faces can set its gap. The melt's height is fixed by an assumed volume for each oxide, which the added thickness mostly repeats.", "note": "This is one small glass. Its step scatters from glass to glass by 0.6 to 1.2 V, depending on the layer, so only the mean of many is a prediction. A state's shares are as the DFT code divides it among the atoms, and another division would give other shares.", "zero_of_the_shifts": "The blank only adds HfO₂ to HfO₂, which should shift nothing, yet its vacuum step lies 0.26 ± 0.05 V from that of the stack with no layer, for an unknown cause. So the zero of these shifts is unsure by about that much, and those from the blank were mostly more negative than the measured ones.", "threshold_shift_of_all_cells_V": {"mean": -0.39, "standard_error": 0.079, "cells": 128, "mean_from_the_stack_with_no_layer": -0.126}, "r2SCAN": {"vacuum_step_hafnia_less_silica_eV": 0.97, "slab_gap_eV": 3.382, "highest_filled_state_shares": {"O": 0.95, "Si": 0.0, "Hf": 0.04, "Ga": 0.0, "Ba": 0.0}, "lowest_empty_state_shares": {"O": 0.69, "Si": 0.25, "Hf": 0.01, "Ga": 0.03, "Ba": 0.02}, "threshold_shift_V": -2.897, "largest_force_left_eV_per_angstrom": 0.076, "dopants": {"Ba": {"effective_coordination_number": 4.48, "oxygen_bond_angstrom": 2.642, "share_of_its_oxygens_on_Si": 0.64, "share_of_its_oxygens_on_Hf": 0.45}, "Ga": {"effective_coordination_number": 4.27, "oxygen_bond_angstrom": 1.878, "share_of_its_oxygens_on_Si": 0.22, "share_of_its_oxygens_on_Hf": 0.78}}, "Si_O_Si_bridges": 44, "oxygens_on_one_Si": 8, "O_O_bonds": 0}, "structure_from_the_learned_potentials": {"cell_angstrom": [10.5, 10.5, 29.0], "elements": "O O O O Si O O Si Si Si O O Si O O O O Si Si O O O O O Si Si O Si O O O O O Si Si Si O Si Si Si Si O O O O O O Si O O O O O O O O O O Si Si Si O O Si O O Si O O O Si O O O O O Hf O O Hf O O O O Hf O O O O O O O Hf O Hf O Hf O O Hf O O Hf Hf Hf Hf O Hf Hf O O Hf O O Hf O O O O O O Hf Hf O Hf O O O O O Hf Hf Hf O O Hf O Hf O O Hf O O O O O Ga O Ga O O O Ga Ga Ba O Ga O O Ga O Ba O", "tags": "1011010000011000100100010110010101111111100011011001010111101110100100012111122221221221111122111222111211122112121221212111211212122222122112221111111111111111111", "positions_angstrom": [[2.903, 7.852, 8.725], [8.428, 9.501, 7.458], [1.268, 2.558, 9.617], [9.271, 8.669, 11.698], [6.46, 1.243, 5.982], [10.438, 4.685, 14.62], [7.334, 5.438, 5.699], [0.918, 10.482, 6.496], [5.293, 10.36, 8.227], [8.407, 6.592, 6.157], [3.147, 2.494, 6.065], [7.284, 3.93, 15.051], [8.019, 9.355, 10.981], [2.041, 4.934, 6.035], [6.105, 4.55, 7.949], [6.341, 0.931, 7.574], [5.285, 10.386, 9.838], [0.314, 2.493, 8.309], [7.405, 8.448, 8.154], [2.387, 9.928, 10.205], [0.814, 1.424, 7.218], [8.409, 8.034, 5.327], [5.873, 8.886, 7.765], [4.869, 5.44, 10.068], [0.693, 5.272, 6.903], [5.397, 10.396, 11.463], [5.816, 1.364, 11.98], [3.574, 0.929, 6.11], [9.287, 2.164, 8.702], [5.124, 2.911, 10.013], [3.861, 0.274, 7.586], [4.027, 10.005, 12.206], [2.281, 0.068, 5.598], [1.755, 8.995, 9.042], [10.445, 8.614, 12.882], [9.496, 5.906, 14.131], [2.365, 5.66, 10.434], [1.852, 6.747, 9.402], [8.824, 1.804, 10.228], [6.985, 4.698, 13.624], [2.83, 9.085, 11.578], [7.872, 6.982, 7.649], [10.147, 10.115, 5.548], [5.003, 0.852, 5.312], [3.878, 5.384, 12.621], [0.807, 7.919, 9.914], [0.218, 3.897, 7.568], [6.159, 2.752, 11.275], [1.582, 3.32, 12.26], [9.927, 5.966, 6.132], [1.153, 6.205, 8.13], [1.236, 3.649, 17.792], [7.592, 0.254, 5.322], [1.476, 8.937, 12.444], [3.555, 4.084, 8.076], [7.6, 2.834, 10.534], [10.374, 7.07, 13.386], [6.255, 3.862, 12.437], [0.6, 3.205, 11.013], [6.264, 4.364, 6.317], [3.766, 6.026, 11.199], [8.275, 0.291, 10.322], [10.286, 4.503, 10.588], [4.898, 4.13, 8.989], [9.971, 1.99, 11.342], [6.743, 2.852, 5.867], [3.355, 4.049, 6.45], [2.845, 4.206, 14.942], [0.94, 9.397, 7.7], [4.732, 4.597, 5.762], [8.635, 9.6, 5.849], [7.622, 8.347, 9.752], [4.562, 9.58, 21.873], [8.676, 5.162, 17.436], [10.486, 5.915, 19.184], [8.733, 1.934, 17.788], [7.398, 2.272, 16.297], [7.331, 0.834, 23.632], [2.033, 9.578, 21.667], [0.791, 2.581, 23.255], [7.331, 7.836, 23.644], [6.366, 2.963, 18.005], [7.33, 4.329, 23.639], [4.888, 4.334, 23.681], [5.05, 7.47, 18.216], [4.887, 7.828, 23.684], [4.566, 2.583, 21.868], [0.881, 9.016, 18.173], [8.682, 0.687, 20.053], [2.689, 4.348, 20.095], [8.438, 4.168, 20.075], [6.208, 0.827, 19.431], [6.036, 2.581, 23.261], [9.809, 9.58, 21.876], [4.881, 1.428, 18.076], [3.637, 7.676, 11.334], [7.613, 2.355, 19.499], [4.889, 0.833, 23.684], [7.282, 6.089, 21.683], [6.034, 9.58, 23.265], [2.883, 7.88, 20.058], [8.167, 9.557, 17.961], [2.249, 8.009, 16.442], [0.786, 6.081, 23.257], [2.138, 2.49, 19.339], [2.362, 9.752, 19.286], [3.481, 6.128, 18.253], [3.448, 7.831, 22.152], [6.03, 6.082, 23.265], [3.752, 3.11, 18.105], [1.137, 1.826, 14.667], [8.695, 7.832, 22.166], [2.8, 0.877, 17.565], [7.28, 9.582, 21.68], [8.336, 6.045, 19.405], [4.565, 6.083, 21.865], [10.143, 4.335, 23.686], [5.888, 0.976, 16.378], [2.084, 7.834, 23.631], [1.353, 6.124, 16.861], [9.811, 6.084, 21.872], [1.932, 6.133, 19.625], [9.826, 0.062, 18.292], [0.895, 0.859, 19.454], [3.451, 4.332, 22.149], [5.739, 8.6, 19.54], [3.494, 0.957, 19.919], [2.038, 2.583, 21.667], [8.498, 7.908, 20.076], [2.084, 4.328, 23.624], [3.096, 4.622, 16.93], [3.453, 0.831, 22.15], [8.699, 4.333, 22.164], [10.144, 0.832, 23.684], [9.813, 2.585, 21.872], [0.789, 9.578, 23.256], [6.084, 7.577, 16.505], [8.701, 0.832, 22.161], [2.084, 0.829, 23.62], [6.556, 6.017, 18.455], [6.902, 5.754, 16.374], [2.035, 6.087, 21.671], [10.142, 7.829, 23.688], [7.286, 2.587, 21.678], [4.98, 4.941, 16.241], [3.404, 6.989, 15.293], [10.052, 0.837, 14.698], [6.069, 5.922, 14.132], [10.497, 5.035, 17.455], [9.885, 9.664, 13.953], [0.001, 0.434, 16.468], [8.324, 1.284, 14.844], [1.362, 3.611, 14.031], [1.835, 0.655, 16.048], [8.345, 5.667, 10.294], [6.672, 9.442, 11.913], [7.288, 9.551, 19.683], [3.558, 8.861, 17.715], [8.397, 5.262, 13.003], [4.191, 5.608, 14.42], [8.509, 6.592, 15.218], [7.372, 9.259, 15.243], [2.065, 9.542, 15.286]]}, "structure_after_r2SCAN": {"cell_angstrom": [10.5, 10.5, 29.0], "elements": "O O O O Si O O Si Si Si O O Si O O O O Si Si O O O O O Si Si O Si O O O O O Si Si Si O Si Si Si Si O O O O O O Si O O O O O O O O O O Si Si Si O O Si O O Si O O O Si O O O O O Hf O O Hf O O O O Hf O O O O O O O Hf O Hf O Hf O O Hf O O Hf Hf Hf Hf O Hf Hf O O Hf O O Hf O O O O O O Hf Hf O Hf O O O O O Hf Hf Hf O O Hf O Hf O O Hf O O O O O Ga O Ga O O O Ga Ga Ba O Ga O O Ga O Ba O", "tags": "1011010000011000100100010110010101111111100011011001010111101110100100012111122221221221111122111222111211122112121221212111211212122222122112221111111111111111111", "positions_angstrom": [[2.92, 7.842, 8.665], [8.428, 9.501, 7.458], [1.28, 2.567, 9.599], [9.29, 8.548, 11.668], [6.46, 1.243, 5.982], [10.482, 4.69, 14.594], [7.334, 5.438, 5.699], [0.918, 10.482, 6.496], [5.293, 10.36, 8.227], [8.407, 6.592, 6.157], [3.147, 2.494, 6.065], [7.346, 3.998, 14.956], [8.067, 9.316, 10.986], [2.041, 4.934, 6.035], [6.105, 4.55, 7.949], [6.341, 0.931, 7.574], [5.327, 10.413, 9.834], [0.314, 2.493, 8.309], [7.405, 8.448, 8.154], [2.444, 9.935, 10.148], [0.814, 1.424, 7.218], [8.409, 8.034, 5.327], [5.873, 8.886, 7.765], [4.902, 5.465, 10.015], [0.693, 5.272, 6.903], [5.439, 10.413, 11.465], [5.829, 1.387, 11.993], [3.574, 0.929, 6.11], [9.287, 2.164, 8.702], [5.115, 2.922, 10.019], [3.861, 0.274, 7.586], [4.056, 10.014, 12.173], [2.281, 0.068, 5.598], [1.791, 8.99, 9.017], [10.492, 8.612, 12.844], [9.573, 5.934, 14.109], [2.409, 5.657, 10.401], [1.88, 6.746, 9.384], [8.854, 1.781, 10.229], [7.066, 4.777, 13.552], [2.871, 9.096, 11.537], [7.872, 6.982, 7.649], [10.147, 10.115, 5.548], [5.003, 0.852, 5.312], [3.963, 5.381, 12.561], [0.853, 7.926, 9.896], [0.218, 3.897, 7.568], [6.176, 2.76, 11.261], [1.599, 3.428, 12.199], [9.927, 5.966, 6.132], [1.153, 6.205, 8.13], [1.323, 3.701, 17.68], [7.592, 0.254, 5.322], [1.504, 8.946, 12.362], [3.555, 4.084, 8.076], [7.588, 2.76, 10.474], [10.496, 7.093, 13.411], [6.363, 3.931, 12.342], [0.61, 3.26, 10.976], [6.264, 4.364, 6.317], [3.809, 6.042, 11.161], [8.402, 0.236, 10.328], [10.285, 4.53, 10.49], [4.898, 4.13, 8.989], [9.987, 2.049, 11.335], [6.743, 2.852, 5.867], [3.355, 4.049, 6.45], [2.91, 4.236, 14.851], [0.94, 9.397, 7.7], [4.732, 4.597, 5.762], [8.635, 9.6, 5.849], [7.619, 8.338, 9.745], [4.671, 9.641, 21.735], [8.746, 5.178, 17.339], [10.57, 5.984, 19.052], [8.844, 1.992, 17.65], [7.503, 2.329, 16.183], [7.44, 0.895, 23.495], [2.142, 9.639, 21.529], [0.9, 2.641, 23.117], [7.439, 7.897, 23.507], [6.467, 3.047, 17.866], [7.439, 4.39, 23.501], [4.996, 4.395, 23.544], [5.112, 7.526, 18.146], [4.996, 7.889, 23.546], [4.675, 2.643, 21.73], [0.979, 9.066, 18.051], [8.789, 0.75, 19.912], [2.762, 4.416, 19.957], [8.564, 4.218, 19.943], [6.316, 0.904, 19.294], [6.144, 2.642, 23.124], [9.918, 9.641, 21.738], [4.984, 1.493, 17.945], [3.676, 7.692, 11.263], [7.723, 2.428, 19.36], [4.998, 0.894, 23.546], [7.391, 6.15, 21.546], [6.143, 9.641, 23.127], [3.024, 7.929, 19.909], [8.254, 9.636, 17.821], [2.316, 8.048, 16.316], [0.894, 6.142, 23.12], [2.237, 2.553, 19.234], [2.474, 9.802, 19.15], [3.558, 6.159, 18.126], [3.556, 7.892, 22.015], [6.139, 6.142, 23.127], [3.851, 3.168, 18.003], [1.217, 1.848, 14.53], [8.804, 7.893, 22.028], [2.919, 0.927, 17.386], [7.389, 9.643, 21.542], [8.429, 6.103, 19.306], [4.673, 6.144, 21.727], [10.252, 4.395, 23.548], [6.011, 1.02, 16.261], [2.193, 7.895, 23.493], [1.426, 6.166, 16.732], [9.92, 6.145, 21.734], [2.017, 6.199, 19.501], [9.934, 0.12, 18.181], [1.003, 0.918, 19.305], [3.559, 4.393, 22.012], [5.828, 8.698, 19.41], [3.594, 1.009, 19.761], [2.146, 2.644, 21.529], [8.599, 7.98, 19.929], [2.193, 4.389, 23.486], [3.157, 4.654, 16.836], [3.561, 0.892, 22.012], [8.807, 4.394, 22.027], [10.253, 0.893, 23.546], [9.922, 2.645, 21.734], [0.898, 9.639, 23.119], [6.128, 7.604, 16.423], [8.81, 0.893, 22.024], [2.193, 0.89, 23.483], [6.632, 6.078, 18.372], [6.956, 5.792, 16.322], [2.143, 6.148, 21.533], [10.25, 7.89, 23.551], [7.395, 2.648, 21.54], [5.048, 4.975, 16.092], [3.469, 7.056, 15.143], [10.119, 0.889, 14.581], [6.15, 6.014, 13.991], [10.571, 5.082, 17.351], [9.9, 9.73, 13.813], [0.071, 0.47, 16.334], [8.409, 1.389, 14.688], [1.423, 3.643, 13.987], [1.91, 0.671, 15.915], [8.282, 5.646, 10.302], [6.714, 9.461, 11.897], [7.392, 9.613, 19.558], [3.641, 8.904, 17.567], [8.498, 5.317, 12.944], [4.286, 5.648, 14.359], [8.576, 6.634, 15.167], [7.481, 9.323, 15.292], [2.059, 9.549, 15.136]]}, "run_times": ["melt and quench of 2 cells with the learned potential PET-MAD, 64 runs (163 atoms): 2,168 to 7,586 s each on 4 vCPUs (AMD EPYC, Intel Xeon).", "r²SCAN relaxation, 128 runs (163 atoms): 116 to 710 s each on 16 vCPUs (AMD EPYC, Intel Xeon).", "HSE06 single point, 4 runs (163 atoms): 454 to 679 s each on 16 vCPUs (AMD EPYC)."]}